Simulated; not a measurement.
{"formula": "Ga2TaNb2S6", "space_group": "R32", "property": "one free layer's structure and bands, and the energy to peel it off the crystal", "method": {"name": "r²SCAN+rVV10", "program": "dft", "known_error": "In our tests its exfoliation energies lay within the wide scatter of measurements for three crystals and 35% under the one measurement for a fourth, and of gapless layers only graphene has been compared, whose work function it put 0.3 eV too low."}, "notes": ["The layer's values leave out spin–orbit coupling.", "The layer was relaxed with about 14 Å of vacuum between its images, keeping its symmetry, and wasn't tested for distortions or unstable vibrations. Its cell is converged to about 0.3% by its stress, with any steps made between relaxations in fixed cells.", "The space group and the ground state are the bulk crystal's, as are the sizes of the errors in the later notes, though their warnings about the method hold for the layer too."], "caution": "Some of these results are doubtful; see the notes after them.", "values": {"exfoliation_energy_meV_per_Å2": 22.9, "exfoliation_energy_meV_per_atom": 60, "layer_band_gap_eV": 0.0, "layer_states_at_fermi_level_per_eV_per_atom": 0.23, "layer_work_function_eV": 4.69, "layer_magnetic_order": "none", "layer_thickness_between_outermost_nuclei_Å": 6.63, "layer_strain_when_freed_percent": 0.0, "layer_spacing_in_the_crystal_Å": 7.83, "shortest_contact_between_layers_Å": 3.49}, "structure": {"free_layer": {"layer_group_in_its_standard_setting": "p-62m", "cell": {"a": 5.774, "b": 5.774, "gamma": 120.0}, "columns": ["element", "x", "y", "height_Å"], "atoms": [["Ga", 0.0, 0.0, -3.313], ["Ga", 0.0, 0.0, 3.313], ["Ta", 0.0, 0.0, 0.0], ["Nb", 0.3333, 0.6667, 0.0], ["Nb", 0.6667, 0.3333, 0.0], ["S", 0.0, 0.3328, -1.563], ["S", 0.3328, 0.0, -1.563], ["S", 0.6672, 0.6672, -1.563], ["S", 0.0, 0.3328, 1.563], ["S", 0.3328, 0.0, 1.563], ["S", 0.6672, 0.6672, 1.563]], "relaxed_in": "r²SCAN+rVV10"}, "bulk_crystal": {"cell": {"a": 5.774, "c": 23.482}, "sites": [["Ga", "6c", 0, 0, 0.1431], ["Ta", "3a", 0, 0, 0], ["Nb", "6c", 0, 0, 0.3333], ["S", "18f", 0.0003, 0.3327, 0.0665]], "relaxed_in": "r²SCAN+rVV10", "starting_structure": "a calculated one, made by putting other elements into a structure from the Materials Project or the Crystallography Open Database and relaxing it with the learned potential PET-OMat"}}, "ground_state": {"method": "r²SCAN+rVV10", "program": "dft", "energy_above_hull_meV_per_atom": 81, "magnetic_order": "none"}, "notes_on_the_results": {"notes": ["The shortest contact between the crystal's layers is Ga–S, which may be partly a chemical bond, unlike those in the van der Waals crystals of our tests."]}, "run_times": {"this_property": ["r²SCAN+rVV10 single point, 4 runs (11 atoms): from 7 s (100 k-points, spin-polarised, cell with vacuum) to 52 s (900 k-points) on 16 vCPUs (AMD EPYC), summing to 1.8 min.", "r²SCAN+rVV10 single point, 2 runs (11 atoms, 100 k-points, cell with vacuum): 18 to 19 s each on 4 vCPUs (AMD EPYC).", "r²SCAN+rVV10 relaxation in a fixed cell, 2 runs (11 atoms, 100 k-points, cell with vacuum): 11 s (5 steps) and 12 s (4 steps) on 16 vCPUs (AMD EPYC).", "r²SCAN+rVV10 single point with band energies (11 atoms, 100 k-points, bands at 57 k-points, cell with vacuum): 19 s on 16 vCPUs (AMD EPYC).", "Together these used 42 vCPU-minutes."]}}